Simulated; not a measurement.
{"formula": "Cs2RuCl6", "space_group": "Fm-3m", "property": "orbital make-up of the electronic states", "method": {"name": "r²SCAN+rVV10, with Löwdin's projections of the states", "program": "our DFT code", "known_error": "In our tests on 61 crystals, our DFT code and VASP agreed within 0.05 eV on a centre and 1 point on a share nine times in ten, but another choice of orbitals often changes a share by 10 to 60% of itself, and typically moves a centre by 0.1 eV, or by 0.3 for an early metal's d and 0.7 for a metal's p."}, "notes": ["Our DFT code projects the states on free atoms' orbitals, made orthogonal by Löwdin's method, and our own script averages over energy, so counts and shares are approximate.", "A shell's centre is the mean energy of the middle 80% of its filled states, over all its element's atoms, and its marks are the means around their 10% and 90% points. Its count includes its share of the bonds, so a formally empty shell has one too.", "Energies are from the valence-band top, and states are counted down to −12 eV, or −17 for Cs 5p and Cl 3p. A shell may have gaps between its marks, so its centre is a mean and needn't be a level. Weight in a distant band can pull a mark far out, and the centre too.", "The shares of the highest filled and the lowest empty state are means over any states that are degenerate with them. Those within 0.3 eV can differ, since a flatter band nearby can outweigh that state.", "The rest of the states lies in shells that aren't named, such as most elements' outer s, or in no orbital, as between the atoms. Most metals' empty p shells aren't projected on, so their neighbours' counts and shares take in part of that weight.", "The empty d shell of Cs isn't projected on, so the other atoms' shares take in part of that weight.", "These states are calculated without spin–orbit coupling, which would split Cs 5p.", "The remaining notes are on the crystal's structure and ground state.", "Without a U, the gap in r²SCAN+rVV10 of a compound with moments on an open d shell can be several times too narrow.", "r²SCAN+rVV10 can choose the wrong magnetic order, or give one to a crystal that really has none."], "caution": "The crystal's structure or ground state is in some doubt; see the notes after the results.", "values": {"filled_shells": {"Cs 5p": {"electrons_per_atom": 6.0, "centre_eV": -6.86, "lower_mark_eV": -7.0, "upper_mark_eV": -6.2}, "Ru 4d": {"electrons_per_atom": 6.2, "centre_eV": -3.43, "lower_mark_eV": -5.0, "upper_mark_eV": -0.4}, "Cl 3p": {"electrons_per_atom": 5.5, "centre_eV": -2.6, "lower_mark_eV": -4.7, "upper_mark_eV": -1.4}}, "shares_within_0.3_eV_of_the_valence_band_top_percent": {"Ru 4d": 62, "Cl 3p": 35, "the rest": 3}, "shares_within_0.3_eV_of_the_conduction_band_bottom_percent": {"Ru 4d": 70, "Cl 3p": 28, "the rest": 2}, "shares_of_the_highest_filled_state_percent": {"Ru 4d": 62, "Cl 3p": 36, "the rest": 2}, "shares_of_the_lowest_empty_state_percent": {"Ru 4d": 71, "Cl 3p": 25, "the rest": 4}}, "structure": {"cell": {"a": 10.119}, "sites": [["Cs", "8c", 0.25, 0.25, 0.25], ["Ru", "4a", 0, 0, 0], ["Cl", "24e", 0.2316, 0, 0]], "relaxed_in": "r²SCAN+rVV10", "starting_structure": "a calculated one from the Materials Cloud three-dimensional crystals database, as copied in the data set Massive Atomic Diversity"}, "ground_state": {"method": "r²SCAN+rVV10", "program": "our DFT code", "energy_above_hull_meV_per_atom": 0, "magnetic_order": "antiferromagnetic"}, "notes_on_the_results": {"notes": ["The highest energy at which Cs 5p holds most of the states is −6.71 eV, and the next band begins 1.55 eV above that.", "The remaining notes are on the crystal's structure and ground state.", "A distortion to a lower symmetry strains the crystal by up to 1.3% and shifts atoms by up to 0.02 Å, which is averaged out in the structure that is given.", "The ground state leaves out spin–orbit coupling, which is strong on Ru, and can change or remove the moments, and with them the order and any gap."]}, "run_times": {"this_property": ["Our DFT code, r²SCAN+rVV10 single point with density of states (18 atoms, 5×5×5 k-mesh, 10×10×10 k-mesh for the density of states, spin-polarised): 5.2 min on 16 vCPUs (AMD EPYC)."]}}